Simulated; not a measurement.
{"material": "amorphous Ta₈₀Hf₁₃Sc₇ oxide", "nominal_atomic_percent": {"Hf": 3.86, "O": 70.28, "Sc": 2.08, "Ta": 23.77}, "how_its_cells_were_made": "The learned potential PET-MAD-S 1.6 cooled 6 melts of about 101 atoms (starting temperature 4200 to 4400 K) at 93 to 98 K/ps, with its pressure corrected to DFT's, to 45% of their starting temperature, and then to 300 K in a few ps. VASP, in r²SCAN+rVV10 without spin, then relaxed each glass's atoms and volume at 0 K. Springs kept the hot anions from pairing. So fast a quench leaves more disorder than a real glass has, and the composition may really crystallise or unmix.", "cell": "Number 3 of 6. One cell's values scatter about the glass's.", "atoms_in_the_cell": {"Hf": 4, "O": 71, "Sc": 2, "Ta": 24}, "structure": {"method": "A learned potential's quench, last relaxed in r²SCAN+rVV10 by our DFT code.", "cubic_cell_side_angstrom": 11.043, "positions_angstrom": {"Hf": [[0.69, 1.29, 2.63], [4.15, 5.45, 0.49], [10.25, 1.48, 9.15], [10.38, 9.4, 3.92]], "O": [[5.67, 0.04, 10.28], [8.72, 1.53, 10.57], [9.78, 4.42, 4.6], [5.88, 4.84, 4.6], [0.49, 4.94, 2.86], [5.55, 5.91, 7.44], [2.6, 4.17, 4.65], [4.05, 6.37, 4.97], [7.94, 10.38, 9.68], [4.06, 10.19, 5.92], [4.18, 9.46, 1.33], [10.98, 5.68, 6.39], [1.51, 6.47, 4.75], [2.56, 0.16, 3.12], [6.59, 2.4, 0.19], [3.79, 6.86, 10.0], [8.58, 10.13, 3.43], [1.43, 8.96, 4.16], [8.47, 1.31, 8.08], [0.77, 3.44, 6.44], [6.18, 11.03, 7.67], [0.33, 10.16, 2.06], [6.54, 8.05, 9.11], [7.65, 3.35, 5.89], [0.19, 0.99, 7.47], [5.67, 10.23, 3.58], [6.9, 1.25, 2.33], [3.68, 7.92, 7.01], [8.26, 0.67, 5.49], [9.87, 1.62, 2.04], [3.84, 9.52, 9.04], [10.74, 6.14, 8.76], [7.35, 8.46, 1.59], [1.55, 7.85, 1.46], [2.15, 5.95, 8.05], [5.75, 5.05, 10.37], [2.63, 1.3, 5.78], [3.65, 8.43, 3.54], [7.75, 3.4, 2.91], [1.96, 3.53, 8.99], [6.2, 8.43, 6.45], [8.96, 4.05, 0.55], [0.12, 0.21, 4.56], [10.32, 3.59, 8.87], [1.85, 2.46, 1.6], [10.86, 10.67, 9.91], [7.79, 6.17, 5.6], [9.64, 8.67, 0.2], [5.88, 1.26, 5.21], [8.02, 5.24, 8.56], [10.06, 7.82, 2.74], [5.26, 4.44, 2.02], [9.38, 8.36, 8.27], [6.15, 7.56, 3.95], [4.4, 2.61, 3.42], [2.1, 10.22, 0.48], [3.99, 3.32, 0.26], [2.98, 1.13, 10.03], [0.4, 2.07, 10.64], [6.28, 2.4, 8.35], [8.11, 5.93, 2.79], [10.44, 6.17, 0.66], [0.58, 2.62, 4.16], [9.95, 8.29, 5.55], [3.04, 5.59, 2.37], [4.29, 0.94, 1.22], [8.09, 6.75, 10.67], [1.25, 8.28, 9.76], [1.95, 4.97, 0.13], [5.08, 6.99, 1.41], [1.25, 8.21, 6.94]], "Sc": [[4.04, 0.7, 4.51], [9.41, 5.18, 10.0]], "Ta": [[3.91, 10.72, 10.78], [5.02, 9.61, 7.35], [5.61, 8.42, 2.42], [6.0, 6.67, 5.68], [7.96, 4.6, 4.36], [0.38, 9.4, 0.0], [0.84, 1.49, 5.81], [7.14, 1.75, 6.63], [8.29, 8.62, 9.74], [4.14, 4.64, 3.7], [8.79, 7.11, 1.59], [7.03, 1.18, 9.58], [10.61, 7.46, 7.06], [2.39, 9.45, 2.42], [6.49, 6.08, 9.06], [5.2, 2.49, 1.58], [2.72, 7.59, 8.71], [2.14, 2.71, 10.74], [2.69, 7.79, 5.2], [0.67, 4.63, 4.75], [7.2, 0.23, 3.89], [1.11, 5.97, 1.47], [0.71, 4.59, 8.05], [8.41, 2.5, 1.3]]}}, "density": {"method": "The volume that VASP's r²SCAN+rVV10 gave after the learned potential's quench.", "known_error": "It was 4% from the measured density (root mean square) in 45 oxide glasses and dense films.", "g_per_cm3": 7.75}, "thermal_conductivity": {"method": "Calculated by the harmonic theory of Allen and Feldman, in r²SCAN+rVV10 without spin, by our plane-wave PAW DFT code. That relaxed the cell's atoms again at its volume, to 0.003 eV/Å, and found its force constants by perturbation theory, at 500 eV and Γ. They were interpolated to 4×4×4 wavevectors, with the long-ranged forces of the Born charges. A mode's diffusivity sums its couplings to the others by the heat flux, and we gave that sum's delta function a Gaussian's standard deviation of 1.1 meV, which is four spacings of the lower half of the modes. The modes have Bose–Einstein statistics, and the structure is frozen at every temperature. Anharmonicity, the long free paths of sound waves, any electrons' heat and a film's interfaces are left out.", "known_error": "It usually reads low, and it failed its check on films. For about 55 bulk oxide glasses at room temperature, it gave a median 0.8 of the measured value, and 0.65 to 1.1 for eight in ten. About a quarter of those were measured as diffusivities, which we multiplied by our own heat capacities. For 19 oxide and nitride films the median was 0.8 too, but that range was 0.5 to 1.6, and it predicted the changes between one laboratory's films no better than assuming none. In–Zn and In–Ga–Zn oxides read 0.45 to 0.75, and no oxide of Hf or Zr could be checked. Other temperatures are nearly unchecked, and the cold values can be much lower still, as Si₃N₄'s was at 100 K.", "at_300_k_w_per_m_k": 0.754, "along_x_y_and_z_at_300_k_w_per_m_k": [0.732, 0.779, 0.751], "by_temperature_w_per_m_k": {"100 K": 0.38, "150 K": 0.52, "200 K": 0.622, "250 K": 0.698, "300 K": 0.754, "400 K": 0.828, "500 K": 0.872, "600 K": 0.899}}, "dielectric_response": {"method": "Perturbation theory in r²SCAN+rVV10 by our DFT code, on a shifted 2×2×2 mesh, with the ions' part from the harmonic modes at Γ. One soft mode can dominate that part in a cell.", "known_error": "These weren't themselves checked against measurements. In 356 oxide cells both constants were a median 2% above those of a method in VASP, whose static constant erred by about 25% against measured oxides. That one was 1.6 to 1.8 times too high for five of nine films with much La or Zr, and only 0.4 to 0.6 of the four highest measured constants, those of Nb₂O₅, SrTa₂O₆, LaLuO₃ and a bismuth borate.", "electronic_dielectric_constant": 4.38, "static_dielectric_constant": 20.0, "mean_born_charges_e": {"Hf": 5.74, "O": -2.51, "Sc": 4.25, "Ta": 6.11}}, "run_times": ["r²SCAN+rVV10 relaxation, perturbation theory with a field and Allen–Feldman sums in our DFT code (101 atoms): 558 s on 16 vCPUs (AMD EPYC)."]}